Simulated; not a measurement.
{"material": "amorphous Zr₆₆.₇Fe₁₆.₆Ni₁₆.₆", "nominal_atomic_percent": {"Fe": 16.6, "Ni": 16.6, "Zr": 66.7}, "how_its_cells_were_made": "The learned potential PET-OMat-S 1.0 cooled 6 melts of about 101 atoms (starting temperature 1800 to 1900 K) at 14 to 15 K/ps, with its pressure corrected to DFT's, to 45% of their starting temperature, and then to 300 K in a few ps. VASP, in r²SCAN at one k-point, with collinear spin from a ferromagnetic start, then relaxed each glass's atoms and volume at 0 K. So fast a quench leaves more disorder than a real glass has, and the composition may really crystallise or unmix.", "cell": "Number 6 of 6. One cell's values scatter about the glass's.", "atoms_in_the_cell": {"Fe": 17, "Ni": 17, "Zr": 68}, "structure": {"method": "A learned potential's quench, relaxed in r²SCAN by VASP.", "cubic_cell_side_angstrom": 12.464, "positions_angstrom": {"Fe": [[2.71, 1.17, 7.12], [7.27, 12.18, 8.01], [1.3, 10.33, 11.11], [9.21, 8.91, 11.98], [8.06, 1.0, 11.95], [7.82, 6.59, 4.57], [1.05, 2.83, 7.14], [6.43, 7.06, 6.77], [3.92, 8.3, 11.22], [3.54, 4.42, 3.48], [6.49, 4.67, 5.36], [11.1, 8.5, 6.19], [8.95, 6.4, 2.52], [8.73, 3.51, 7.06], [1.02, 0.19, 2.84], [3.66, 0.91, 11.57], [12.41, 12.24, 9.87]], "Ni": [[11.75, 3.67, 3.75], [6.89, 11.42, 5.62], [6.36, 10.9, 3.26], [7.4, 6.9, 9.12], [7.34, 0.74, 3.97], [11.02, 11.28, 6.02], [2.32, 6.99, 7.39], [0.46, 10.27, 1.14], [4.71, 3.99, 1.39], [6.84, 6.81, 0.74], [4.25, 4.44, 10.1], [0.66, 7.6, 2.79], [4.47, 9.82, 9.44], [9.36, 8.49, 4.19], [4.05, 10.2, 4.59], [12.32, 6.38, 0.54], [0.05, 4.54, 9.02]], "Zr": [[7.51, 4.34, 1.33], [4.48, 2.0, 9.13], [10.92, 11.81, 1.48], [5.82, 6.16, 3.11], [1.44, 5.26, 5.04], [5.92, 2.79, 3.31], [11.26, 10.25, 11.27], [9.09, 3.39, 11.63], [9.13, 0.66, 6.28], [9.47, 8.37, 9.33], [1.61, 5.11, 1.83], [10.72, 2.46, 8.81], [12.36, 2.2, 1.61], [4.51, 0.26, 4.3], [12.29, 0.56, 7.33], [10.72, 1.02, 11.42], [2.0, 5.79, 10.76], [8.9, 1.58, 2.01], [10.94, 8.36, 1.48], [9.04, 6.5, 6.69], [11.83, 10.06, 3.9], [5.85, 0.03, 1.45], [1.11, 8.43, 5.6], [3.13, 7.65, 3.44], [6.05, 11.96, 10.29], [3.74, 9.19, 6.91], [8.99, 9.84, 6.45], [1.32, 2.16, 9.68], [4.01, 3.05, 5.83], [2.6, 4.56, 8.03], [10.67, 4.79, 1.8], [3.17, 1.57, 1.87], [4.36, 6.28, 0.33], [6.62, 9.47, 8.2], [1.99, 8.54, 9.46], [12.12, 6.62, 7.67], [8.19, 11.12, 0.12], [6.28, 8.84, 4.87], [1.17, 0.16, 12.24], [8.9, 11.17, 3.62], [6.36, 4.56, 7.93], [1.5, 2.25, 4.45], [7.75, 1.92, 9.32], [7.89, 8.66, 2.07], [11.27, 3.79, 6.23], [2.49, 11.78, 9.09], [9.62, 5.14, 9.23], [9.25, 6.45, 12.04], [8.79, 3.92, 4.35], [2.87, 3.28, 12.01], [1.78, 11.6, 5.58], [4.68, 6.94, 9.09], [4.92, 11.96, 7.22], [9.31, 11.61, 9.21], [6.61, 1.93, 6.31], [1.85, 8.22, 0.39], [12.06, 9.97, 8.12], [12.04, 4.09, 11.51], [11.28, 0.84, 4.18], [6.61, 5.19, 10.9], [3.73, 10.82, 11.97], [4.27, 6.19, 5.83], [11.15, 6.64, 4.29], [5.82, 2.31, 11.96], [6.56, 8.6, 11.32], [2.46, 10.63, 2.63], [5.01, 9.19, 1.69], [11.88, 7.26, 10.72]]}}, "density": {"method": "The volume that VASP's r²SCAN gave after the learned potential's quench.", "known_error": "Against 31 measured amorphous metals it was 3% high on average, and its root-mean-square error in a change was 9%.", "g_per_cm3": 6.99}}